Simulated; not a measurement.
{"formula": "Ca2MnTaO6", "space_group": "P2_1/c", "property": "effective masses", "method": {"name": "r²SCAN+U without spin–orbit coupling or phonons, as the bare bands' conductivity masses, averaged over each edge's carriers at 300 K", "program": "The DFT code and BoltzTraP2 26.3.1", "known_error": "We have no test on magnets, whose masses depend strongly on the functional and the U."}, "notes": ["A carrier's mass is the harmonic mean over directions.", "The distance to the next band is the least at one k-point, among the states within 0.1 eV of the edge.", "The moments are held in their order, which a real crystal may have lost at 300 K. Another order, even of nearly the same energy, can halve or double a heavy mass.", "Values are capped at 50 mₑ. A heavier mass is only rough, and the interpolation's noise can make it far too light.", "These masses can depend strongly on the U, and with the same U two codes differed by a quarter in one of our tests. Real carriers in such a crystal may hop as small polarons, which are left out.", "The remaining notes are on the crystal's structure and ground state.", "In our tests on oxides, the gap in r²SCAN with a U missed measured ones by 0.5 eV on average, and was about as often too wide as too narrow.", "r²SCAN+U can choose the wrong magnetic order, or give one to a crystal that really has none."], "caution": "Some of these results are doubtful; see the notes after them.", "structure": {"cell": {"a": 5.49, "b": 5.643, "c": 9.353, "beta": 126.36}, "sites": [["Ca", "4e", 0.2404, 0.0505, 0.7498], ["Mn", "2a", 0, 0, 0], ["Ta", "2d", 0.5, 0, 0.5], ["O", "4e", 0.163, 0.1955, 0.4546], ["O", "4e", 0.2596, 0.7109, 0.4538], ["O", "4e", 0.3302, 0.0273, 0.2432]], "relaxed_in": "r²SCAN+U (U = 1.7 eV on Mn)", "starting_structure": "a guess, made by putting other elements into a known structure and scaling its cell"}, "values": {"electron_mass_mₑ": 0.69, "electron_masses_by_direction_mₑ": {"normal to the ab plane": 0.43, "along b": 0.97, "along a": 1.0}, "electron_density_of_states_mass_mₑ": 0.72, "effective_density_of_conduction_states_at_300_K_per_cm3": 1.5e+19, "distance_to_the_next_conduction_band_of_its_spin_eV": 0.25, "hole_mass_mₑ": 0.95, "hole_masses_by_direction_mₑ": {"along b": 0.61, "along a": 0.67, "normal to the ab plane": "over 50"}, "hole_density_of_states_mass_mₑ": 2.8, "effective_density_of_valence_states_at_300_K_per_cm3": 1.2e+20, "distance_to_the_next_valence_band_of_its_spin_eV": 0.0}, "ground_state": {"method": "r²SCAN+U", "program": "dft", "energy_above_hull_meV_per_atom": 6, "magnetic_order": "antiferromagnetic"}, "notes_on_the_results": {"notes": ["Holes: 0.61 mₑ along b, 0.67 along a and 220 normal to the ab plane, with a harmonic mean of 0.95. Their density-of-states mass, with all bands and valleys, is 2.78 mₑ. At the edge's own wavevector, the next band of its spin lies 0.02 eV lower. Among the states within 0.1 eV of the edge, that vertical distance falls to zero.", "The gap of these bands, 0.51 eV, is well under HSE06's, 1.90, but HSE06 can overstate the gaps of such compounds, so either may be the nearer.", "The real crystal may be a metal, without these band edges.", "The magnetic cell is twice as large as the crystal's primitive cell. That folds the bands, so the next band can be the same one, brought from another wavevector.", "The remaining notes are on the crystal's structure and ground state.", "The crystal lies 6 meV per atom above another structure of this formula, one built by analogy with a form of Ca₂CrTaO₆, in space group P-1."]}, "run_times": {"this_property": ["r²SCAN+U single point with band energies, 5 runs (40 atoms, 96 k-points, spin-polarised): from 95 s (bands at 61 k-points) to 10 min (bands at 320 k-points) on 16 vCPUs, summing to 22 min.", "BoltzTraP2, band interpolation and Boltzmann transport (40 atoms, 8 bands, 584 irreducible k-points): 7 s on 4 vCPUs (AMD EPYC).", "Together these used 6.0 vCPU-hours."]}}